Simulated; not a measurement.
{"formula": "KNaCuSi4O10", "space_group": "P-1", "property": "surface energy and band edges", "of": {"face": "(0 0 1)", "termination": "2 O, with NaCu at 0.26 Å beneath it as cut"}, "method": {"name": "r²SCAN on a slab, with HSE06 for the band edges that are marked so", "program": "dft", "known_error": "Magnets with a gap are untested, and on ten faces of other crystals ionisation energies were on average 0.8 eV too low in r²SCAN and 0.4 eV off in HSE06, and up to 1.7 and 1.1 too low."}, "notes": ["The slab was started in the crystal's magnetic order, and no other was tried at the face.", "The band edges are the crystal's own, and leave out the face's states in the gap.", "The moments are sizes, for each element's outermost atoms, however deep those lie. Each is within a sphere whose radius is about 0.4 of its atom's shortest bond, so a change in that bond at the face changes the value by that alone.", "The cut breaks 7.9 Cu–O (1.97 to 1.98 Å) and 7.9 Na–O (2.41 to 2.47 Å) bonds per nm², for the two new faces together.", "The slab's atoms weren't shaken in DFT, so any distortion that orders the orbitals at the face may have been missed. In our tests with a U on six faces whose ions have a choice of orbitals, shaking lowered two surface energies, by 12 and 23%.", "The slab is bare and stoichiometric. A learned potential (PET-OMat) chose its cut and starting positions, from which r²SCAN relaxed it, with its middle held. A reconstruction may have been missed.", "The remaining notes are on the crystal's structure and ground state.", "r²SCAN can choose the wrong magnetic order, or give one to a crystal that really has none."], "caution": "Some of these results are doubtful; see the notes after them.", "structure": {"cell": {"a": 6.975, "b": 7.976, "c": 9.788, "alpha": 105.4, "beta": 99.36, "gamma": 114.07}, "sites": [["K", "2i", 0.1744, 0.2942, 0.4976], ["Na", "2i", 0.1653, 0.6255, 0.9084], ["Cu", "2i", 0.3307, 0.3665, 0.0866], ["Si", "2i", 0.0636, 0.8533, 0.223], ["Si", "2i", 0.3083, 0.6721, 0.357], ["Si", "2i", 0.3449, 0.1127, 0.7778], ["Si", "2i", 0.461, 0.7834, 0.7099], ["O", "2i", 0.055, 0.3044, 0.942], ["O", "2i", 0.0921, 0.066, 0.7057], ["O", "2i", 0.13, 0.7552, 0.3383], ["O", "2i", 0.2096, 0.453, 0.2428], ["O", "2i", 0.2819, 0.0526, 0.2433], ["O", "2i", 0.3253, 0.898, 0.7708], ["O", "2i", 0.3624, 0.6814, 0.528], ["O", "2i", 0.4216, 0.6079, 0.768], ["O", "2i", 0.462, 0.1688, 0.6533], ["O", "2i", 0.4646, 0.2828, 0.9374]], "relaxed_in": "r²SCAN", "starting_structure": "a measured one from the Crystallography Open Database", "slab": {"atoms": 102, "thickness_A": 26.9, "surface_cell": {"a": 6.98, "b": 7.98, "gamma": 114.1}}}, "values": {"surface_energy_J_per_m2": 0.76, "ionisation_energy_eV": 6.62, "electron_affinity_eV": 4.56, "ionisation_energy_hse06_eV": 7.82, "electron_affinity_hse06_eV": 3.31, "gap_at_face_eV": 1.32, "empty_surface_states_below_conduction_bottom_eV": 0.75, "tensile_surface_stress_averaged_over_directions_N_per_m": -0.7, "outer_atoms_move_out_from_slab_middle_A": {"O": {"least": -0.27, "greatest": -0.1}}, "moment_within_spheres_of_topmost_atoms_μB": {"Cu": 0.63}, "their_moment_within_spheres_in_the_crystal_μB": {"Cu": 0.72}}, "ground_state": {"method": "r²SCAN", "program": "dft", "energy_above_hull_meV_per_atom": 1, "magnetic_order": "ferromagnetic", "kind_of_order_is_decided_in_this_method": false}, "notes_on_the_results": {"notes": ["Relaxing moves Cu atoms by up to 1.1 Å, so the values are of a face that has rearranged, and may no longer end as it was cut.", "The surface stress isn't converged with thickness: a thinner slab gives -0.9 N/m.", "The remaining notes are on the crystal's structure and ground state.", "The magnetic order is undecided, since the lowest states are too close to rank with confidence.", "The gap depends on the order: in r²SCAN and on the same k-points, another state, with opposed spins and no net moment, has a gap that is 0.09 eV wider.", "Without a U, the gap in r²SCAN of a compound with moments on an open d shell can be several times too narrow."]}, "run_times": {"this_property": ["The learned potential PET-OMat, first guess at the structure, which DFT may not use (34 atoms): 20 s on 4 vCPUs (Intel Xeon).", "The learned potential PET-OMat, screening and relaxations of candidate slabs, 4 runs: from 2.1 min (at most 96 atoms, 1 face) to 17 min (at most 200 atoms, 9 faces) on 16 vCPUs, summing to 29 min.", "r²SCAN relaxation in a fixed cell, 6 runs (spin-polarised, cell with vacuum): from 1.9 min (68 atoms, 9 k-points, 10 steps) to 4.1 min (102 atoms, 12 k-points, 12 steps) on 16 vCPUs, summing to 16 min.", "r²SCAN single point, 12 runs (spin-polarised): from 13 s (34 atoms, 36 k-points) to 1.8 min (102 atoms, 15 k-points, cell with vacuum) on 16 vCPUs, summing to 9.7 min.", "r²SCAN single point with band energies, 4 runs (spin-polarised): from 13 s (34 atoms, 18 k-points, bands at 1 k-point) to 3.4 min (102 atoms, 9 k-points, bands at 20 k-points, cell with vacuum) on 16 vCPUs, summing to 9.5 min.", "HSE06 single point with band energies (34 atoms, 18 k-points, bands at 3 k-points, spin-polarised): 66 s on 16 vCPUs (AMD EPYC).", "HSE06 single point, 3 runs (68 atoms, spin-polarised, cell with vacuum): from 2.7 min (4 k-points) to 5.8 min (6 k-points) on 16 vCPUs, summing to 12 min.", "Together these used 21 vCPU-hours.", "These runs were for 3 cuts of its faces together."]}}